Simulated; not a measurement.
{"formula": "SrYCuTe3", "space_group": "P2_1/m", "property": "relaxed structure and formation energy", "method": {"name": "r²SCAN+rVV10", "program": "dft"}, "notes": ["A learned potential took the relaxation's first steps, and DFT finished it. No distortion of lower symmetry was looked for, except any that an order of spins or orbitals brings, so the crystal may be unstable against one.", "The values with spin–orbit coupling rest on a further run, with no atom moved. All the others leave it out.", "The hull is built from a list of measured and predicted phases of these elements, in the same method. Most of those were relaxed by a learned potential and then loosely by DFT, which in a few left the potential's cell as it was.", "In our tests the cohesive energies of 22 transition metals missed by 0.4 eV per atom on average, and a compound carries its elements' errors in proportion.", "A label such as Te1 counts that element's sites, in the structure's order.", "The formation energy is relative to fcc Sr (ferromagnetic in r²SCAN+rVV10, unlike the real metal; the moments lower that metal by about 8 meV per Sr atom), hcp Y (ferromagnetic in r²SCAN+rVV10, unlike the real metal; the moments lower that metal by about 40 meV per Y atom), fcc Cu and trigonal Te.", "r²SCAN+rVV10 puts Cu's and Ag's filled d levels too high, so such a compound's gap is typically 0.6 to 1.1 eV too narrow, and can close."], "caution": "Some of these results are doubtful; see the notes after them.", "structure": {"cell": {"a": 9.071, "b": 4.318, "c": 9.628, "beta": 103.74}, "sites": [["Sr", "2e", 0.1855, 0.25, 0.2452], ["Y", "2e", 0.674, 0.25, 0.1634], ["Cu", "2e", 0.0746, 0.25, 0.577], ["Te", "2e", 0.0977, 0.25, 0.8628], ["Te", "2e", 0.5643, 0.25, 0.8312], ["Te", "2e", 0.7755, 0.25, 0.484]], "relaxed_in": "r²SCAN+rVV10", "before_relaxation": {"source": "a calculated one from the Alexandria database", "space_group": "P2_1/m", "cell": {"a": 9.142, "b": 4.351, "c": 9.733, "beta": 103.78}, "sites": [["Sr", "2e", 0.1853, 0.25, 0.2465], ["Y", "2e", 0.6741, 0.25, 0.1639], ["Cu", "2e", 0.0751, 0.25, 0.5783], ["Te", "2e", 0.098, 0.25, 0.8633], ["Te", "2e", 0.5646, 0.25, 0.8328], ["Te", "2e", 0.7749, 0.25, 0.4836]]}}, "values": {"formation_energy_eV_per_atom": -1.403, "energy_above_hull_meV_per_atom": 15, "cohesive_energy_eV_per_atom": 4.39, "band_gap_eV": 0.56, "gap_is_direct": true, "least_direct_gap_eV": 0.56, "density_g_per_cm3": 5.65, "volume_Å3_per_atom": 30.53, "magnetic_order": "none", "formation_energy_with_spin_orbit_eV_per_atom": -1.394, "band_gap_with_spin_orbit_eV": 0.49, "least_direct_gap_with_spin_orbit_eV": 0.49, "dimensions_of_bonding": 3, "is_polar": false, "nearest_neighbours_Å": {"Cu–Te": 2.65, "Y–Te": 3.0, "Sr–Te": 3.33}, "neighbours": {"Sr": "7 Te (2 at 3.33, 4 at 3.34 and 1 at 3.58 Å) and 1 Cu at 3.57 Å", "Y": "6 Te at 3.00 to 3.12 Å [YTe₆ octahedron]", "Cu": "4 Te (1 at 2.65, 2 at 2.69 and 1 at 2.71 Å) and 2 Cu at 2.78 Å [CuTe₄ tetrahedron, angles 100 to 117°]", "Te1": "1 Cu at 2.71 Å, 2 Y at 3.04 Å and 3 Sr (2 at 3.33 and 1 at 3.58 Å)", "Te2": "3 Y (2 at 3.06 and 1 at 3.12 Å) and 2 Sr at 3.34 Å", "Te3": "3 Cu (1 at 2.65 and 2 at 2.69 Å), 1 Y at 3.00 Å and 2 Sr at 3.34 Å"}, "shortest_distances_of_other_pairs_Å": {"Y–Cu": 3.66}, "lowest_mixture_of_other_formulas": [{"formula": "SrY2Te4", "space_group": "Pnma", "share_of_atoms": 0.583, "formation_energy_eV_per_atom": -1.789, "structure_is_by_analogy": true}, {"formula": "Cu7Te4", "space_group": "P-3m1", "share_of_atoms": 0.229, "formation_energy_eV_per_atom": -0.071, "structure_is_from": "OQMD"}, {"formula": "SrTe", "space_group": "Fm-3m", "share_of_atoms": 0.167, "formation_energy_eV_per_atom": -2.04, "structure_is_from": "the Materials Project"}, {"formula": "Cu", "share_of_atoms": 0.021}], "energy_above_that_mixture_meV_per_atom": -4}, "notes_on_the_results": {"notes": ["With a gap as narrow as this crystal's, r²SCAN+rVV10 can put the wrong valley lowest, as it does in Ge.", "Through its 7 Te, Sr shares faces with 2 Sr, edges with 2 Sr, 4 Y and 3 Cu, and corners with 6 Y and 3 Cu. Through its 6 Te, Y shares edges with 4 Sr, 4 Y and 2 Cu, and corners with 6 Sr and 1 Cu. Through its 4 Te, Cu shares edges with 3 Sr, 2 Y and 2 Cu, and corners with 3 Sr, 1 Y and 2 Cu (Cu–Te–Cu 107°).", "The crystal lies 15 meV per atom above another structure of this formula, one from our own calculations in space group Cmcm. That structure has a formation energy of −1.418 eV per atom and 29.4 Å³ per atom, and is listed with 12 atoms in its primitive cell. On its own mesh of k-points, that structure's gap is 0.8 eV in r²SCAN+rVV10 (a full calculation, which looks between those k-points, may find it up to 1 eV narrower, or closed).", "No moments survive from a start with parallel spins.", "The band gap is direct, at Γ."], "on_the_method": {"known_error": "On compounds with a large volume per atom in our tests, it missed measured formation enthalpies by 0.06 eV per atom and volumes by 1.7% on average. Its competing phases and elements may have used any of our builds. Put on one zero, their energies agreed within 0.13 meV per atom in nine of ten, but about one magnetic run in fifty ended in another state."}}, "run_times": {"relaxation_and_ground_state": ["The learned potential PET-MAD, first guess at the structure, which DFT may not use (12 atoms): 13 s on 4 vCPUs (Intel Xeon).", "r²SCAN+rVV10 single point, 2 runs (12 atoms): 16 s (36 k-points) and 19 s (24 k-points, spin-polarised) on 4 vCPUs (AMD EPYC).", "r²SCAN+rVV10 single point, 2 runs (12 atoms): 7 s (128 k-points) and 10 s (100 k-points) on 16 vCPUs (AMD EPYC).", "r²SCAN+rVV10 relaxation (12 atoms, 48 k-points, 5 steps): 16 s on 16 vCPUs (AMD EPYC).", "r²SCAN+rVV10 single point with band energies, 2 runs (12 atoms, 72 k-points): 10 s (bands at 23 k-points) and 21 s (bands at 135 k-points) on 16 vCPUs (AMD EPYC).", "r²SCAN+rVV10+SOC single point with band energies (12 atoms, 36 k-points, bands at 14 k-points): 21 s on 16 vCPUs (AMD EPYC).", "Together these used 26 vCPU-minutes."]}}